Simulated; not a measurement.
{"material": "A free film of monoclinic (P2₁/c) Hf0.5Zr0.5O2 with (011) faces, 8 layers of cations thick, at its crystal's own lattice, with 2 × (O replaced by 2 F) on each face of the cell", "series": ["A free film of monoclinic (P2₁/c) Hf0.5Zr0.5O2 with (011) faces, 8 layers of cations thick, at its crystal's own lattice, with both faces ended alike. What changes is the ending.", "A free film of a compound in the phase monoclinic (P2₁/c) with (011) faces, 8 layers of cations thick, at its crystal's own lattice, with 2 × (O replaced by 2 F) on each face of the cell. What changes is the compound.", "A free film of monoclinic (P2₁/c) Hf0.5Zr0.5O2 with (011) faces, 8 layers of cations thick, at its crystal's own lattice, with n × (O replaced by 2 F) on each face of the cell. What changes is the number n.", "A free film of Hf0.5Zr0.5O2 with faces that come from the fluorite cube's {110}, 8 layers of cations thick, at its crystal's own lattice, with 2 × (O replaced by 2 F) on each face of the cell. What changes is the phase and its face."], "method": "Plane-wave PAW DFT in VASP 6.6.1, with static nuclei and a 600 eV cutoff, on a neutral periodic film of Zr8Hf8O28F8 with 14 Å of vacuum and a dipole correction. It was cut from the crystal's r²SCAN+rVV10 structure (indexed on a cell of 5.107, 5.209 and 5.268 Å at 90.0°, 99.2° and 90.0°), with a face of 5.107 × 7.409 Å at 83.5°. Hf and Zr fill alternate planes, which cross the film. Energies are on a 3×1 k-mesh that is shifted off Γ. Levels are on a 2×2 one with Γ, which can miss a band's edge, and so are HSE06's energies, as differences from r²SCAN+rVV10's. One-shot HSE06 is HSE06's energy and levels on r²SCAN+rVV10's orbitals, without self-consistency. There is no vibrational energy, substrate or electrode. The learned potential PET-MAD, with an electrostatic term of ours, relaxed 1038 arrangements of a face on 1 cut of the crystal, with the inside held, and then 41 whole films. With its steps, r²SCAN+rVV10 relaxed 2 structures, and this is the lowest that keeps the phase. The others ended +0.18 eV from it. No larger cell was searched, and no other phase unless the film fell into it. Every atom was free, with no symmetry. The other functionals' values are single points on that structure and on its crystal's. By our own marks, a film keeps its phase if at most a twentieth of its middle layers' bonds break, as few are new, and as vectors they lie within 0.42 Å of the crystal's on average. A bond that moves by over 1.2 Å counts as broken.", "known_errors": ["We have no measured energy for this sort of ending.", "The crystals' ionisation energies in HSE06, one-shot or self-consistent, against 9 from photoemission on oxides and GaN: 7% off on average (our mark is 10%), and 3 are too large in size; the changes between them are 71% off (mark 50%), and 24 of 27 go the right way. This missed our marks.", "A search with twice the effort, from another seed, found a lower form, by over 0.02 J/m², in 3 of 34 films with an ending or moved ions that keep their phase. The largest gain was 0.09 J/m², or 8% of their mean surface energy.", "The records give the forms so found, but a film with no such start may have missed as much.", "In PBEsol, Quantum ESPRESSO's energies for each area differ from VASP's by 1.1% on average, in 82 of our bare films.", "On average over the 306 of our bare Hf0.5Zr0.5O2 films that had both, one-shot HSE06 differs from self-consistent HSE06 by 0.2% in the energy for each area, +0.05 eV (+0.6%) in the ionisation energy and +0.13 eV (+2.4%) in the gap."], "thickness_at_the_crystal's_density_nm": 1.47, "r²SCAN+rVV10_phase": "Of the 78 bonds that its middle has as cut, it has broken 0, and it has made 0 new. As vectors they lie 0.08 Å from the crystal's. The coordination there is 6.6. So it keeps its phase.", "energies": {"about": "The film's energy over that of its crystal and the gases, for the area of its two faces, so it's their mean. The cell takes up 8 HF and gives off 4 H2O, as free molecules at 0 K.", "surface_energy_J_per_m2": {"r²SCAN+rVV10": -0.346, "r²SCAN": -0.535, "PBEsol": -0.427, "LDA": -0.403, "one-shot HSE06": -0.513}, "the_compound's_usual_phase": "monoclinic (P2₁/c)", "the_film's_energy_over_that_phase's_crystal_and_the_gases_meV_per_cation": {"r²SCAN+rVV10": -101.6, "r²SCAN": -156.8, "PBEsol": -125.4, "LDA": -118.3, "one-shot HSE06": -150.5}, "coverage": "5.32 × (O replaced by 2 F) per nm²", "energy_of_the_change_from_the_bare_film_eV": {"for": "each (O replaced by 2 F)", "r²SCAN+rVV10": -2.622, "r²SCAN": -2.582, "PBEsol": -2.33, "LDA": -2.534, "one-shot HSE06": -2.417, "methods_agree_on_the_sign": "yes"}}, "r²SCAN+rVV10_stress": {"about": "The film's stress beyond its crystal's, as the mean of its two faces. It's positive where a face would shrink, and x is along the cell's first axis.", "surface_stress_N_per_m": {"xx": -1.13, "yy": 0.32, "xy": 0.75}}, "levels_eV": {"the_top's_vacuum_over_the_bottom's": {"r²SCAN+rVV10": -0.01, "r²SCAN": 0.0, "PBEsol": 0.0, "LDA": -0.01}, "about_the_edges": "Against the vacuum beside each face. The film's own edges are its last filled and first empty levels, wherever in the film they lie. The crystal's edges are those of the bulk, placed by the mean potential at the middle layers' cations, so they leave out surface states and confinement.", "the_film's_own_edges": {"r²SCAN+rVV10": {"top": {"ionisation_energy": 9.68, "electron_affinity": 5.27}, "bottom": {"ionisation_energy": 9.69, "electron_affinity": 5.28}, "gap": 4.41}, "one-shot HSE06": {"top": {"ionisation_energy": 10.41, "electron_affinity": 4.82}, "bottom": {"ionisation_energy": 10.42, "electron_affinity": 4.83}, "gap": 5.59}}, "the_crystal's_edges": {"r²SCAN+rVV10": {"top": {"ionisation_energy": 9.65, "electron_affinity": 5.38}, "bottom": {"ionisation_energy": 9.66, "electron_affinity": 5.39}, "gap": 4.27}, "one-shot HSE06": {"top": {"ionisation_energy": 10.38, "electron_affinity": 4.93}, "bottom": {"ionisation_energy": 10.38, "electron_affinity": 4.94}, "gap": 5.45}}, "change_in_the_crystal's_ionisation_energy_from_the_bare_film_as_the_faces'_mean": {"r²SCAN+rVV10": 3.34, "one-shot HSE06": 3.34, "methods_agree_on_the_sign": "yes"}}, "r²SCAN+rVV10_structure": {"about": "Coordinations are Hoppe's effective ones, with their weighted bond lengths. An anion's charge is Bader's, with its hydrogens'. A face's anions are those down to 1.2 Å under its outer layer of cations.", "space_group_within_0.05_A": "P1", "its_cut_leaves_two_like_faces": true, "the_crystal": {"coordination": 6.7, "bond_A": 2.134, "bader_charge_e": 2.66, "anions": ["4 O on 3 cations at 2.09 Å, -1.31 e", "4 O on 4 cations at 2.20 Å, -1.36 e"]}, "layers_of_cations_from_the_top": {"coordination": [5.7, 6.7, 6.6, 6.7, 6.7, 6.6, 6.7, 5.6], "bond_A": [2.059, 2.12, 2.129, 2.131, 2.131, 2.13, 2.121, 2.059], "bader_charge_e": [2.72, 2.68, 2.66, 2.66, 2.66, 2.66, 2.68, 2.72]}, "spacings_between_them_A": [1.581, 2.118, 1.571, 2.134, 1.571, 2.121, 1.584], "their_changes_from_the_crystal's_percent": [2.8, -1.1, 2.2, -0.4, 2.2, -1.0, 3.1], "each_face's_anions_and_any_foreign_ones_inside": {"top": ["2 F on 1 cation at 1.89 Å, -0.66 e", "1 F on 2 cations at 2.10 Å, -0.74 e", "1 F on 3 cations at 2.26 Å, -0.79 e", "3 O on 3 cations at 2.08 Å, -1.30 e"], "bottom": ["2 F on 1 cation at 1.89 Å, -0.66 e", "1 F on 2 cations at 2.10 Å, -0.74 e", "1 F on 3 cations at 2.25 Å, -0.78 e", "3 O on 3 cations at 2.09 Å, -1.30 e"]}, "cell_A": [[5.107, 0.0, 0.0], [0.842, 7.361, 0.0], [0.0, 0.0, 30.5]], "fractional_positions": {"F": "0.5179 0.9203 0.7709; 0.6652 0.3594 0.7680; 0.2399 0.5062 0.7203; 0.8803 0.1012 0.7152; 0.0477 0.4109 0.2873; 0.6823 0.0104 0.2808; 0.2611 0.1608 0.2346; 0.4044 0.5946 0.2291", "Hf": "0.5934 0.9048 0.7104; 0.0689 0.6266 0.6621; 0.6728 0.4203 0.5932; 0.1593 0.1333 0.5406; 0.7610 0.9271 0.4705; 0.2384 0.6377 0.4201; 0.8315 0.4294 0.3502; 0.3166 0.1374 0.2958", "Zr": "0.6134 0.3811 0.7068; 0.0983 0.0889 0.6513; 0.6900 0.8795 0.5813; 0.1687 0.5901 0.5310; 0.7691 0.3841 0.4611; 0.2567 0.0971 0.4085; 0.8610 0.8894 0.3394; 0.3371 0.6116 0.2899", "O": "0.7568 0.6414 0.7058; 0.4154 0.1586 0.6872; 0.2667 0.8385 0.6820; 0.9132 0.3587 0.6558; 0.8214 0.8894 0.6476; 0.4262 0.4891 0.6435; 0.3317 0.0128 0.6000; 0.9490 0.6190 0.5962; 0.8563 0.1483 0.5894; 0.4920 0.6652 0.5636; 0.3590 0.3424 0.5590; 0.9965 0.8684 0.5329; 0.8946 0.3898 0.5278; 0.5182 0.9989 0.5218; 0.4064 0.5164 0.4788; 0.0349 0.1262 0.4745; 0.9319 0.6520 0.4685; 0.5753 0.1711 0.4422; 0.4416 0.8480 0.4377; 0.0716 0.3723 0.4119; 0.9802 0.8962 0.4062; 0.5926 0.5033 0.4006; 0.5008 0.0267 0.3577; 0.1076 0.6265 0.3544; 0.0152 0.1612 0.3457; 0.6674 0.6745 0.3185; 0.5164 0.3563 0.3144; 0.1752 0.8774 0.2958"}}, "run_times": ["a crystal's r²SCAN+rVV10 relaxation in VASP, with steps from PET-MAD (12 atoms): 255 s on 16 vCPUs (AMD EPYC).", "a search of the faces with the learned potential PET-MAD, 5 runs (48 to 52 atoms): 185 to 343 s each on 16 vCPUs (AMD EPYC, Intel Xeon).", "a film's r²SCAN+rVV10 relaxation in VASP, with steps from PET-MAD, 3 runs (48 to 52 atoms): 394 to 1,206 s each on 16 vCPUs (AMD EPYC).", "relaxations with the learned potential PET-MAD, 3 runs (48 to 52 atoms): 29 to 44 s each on 8 vCPUs (AMD EPYC, Intel Xeon).", "a film's single points in VASP, in r²SCAN+rVV10, r²SCAN, PBEsol and the LDA, with Bader's charges by critic2, 2 runs (48 to 52 atoms): 789 to 848 s each on 16 vCPUs (AMD EPYC).", "a film's one-shot HSE06 single point in VASP, after one in r²SCAN+rVV10, 2 runs (48 to 52 atoms): 749 to 914 s each on 16 vCPUs (AMD EPYC, Intel Xeon).", "a crystal's single points in VASP, in r²SCAN+rVV10, r²SCAN, PBEsol and the LDA, with Bader's charges by critic2 (12 atoms): 194 s on 8 vCPUs (Intel Xeon).", "a crystal's one-shot HSE06 single point in VASP, after one in r²SCAN+rVV10, 2 runs (12 atoms): 210 to 284 s each on 8 vCPUs (AMD EPYC).", "a crystal's single points in VASP, in r²SCAN+rVV10, r²SCAN, PBEsol and the LDA, with Bader's charges by critic2 (12 atoms): 322 s on 16 vCPUs (AMD EPYC).", "a film's HSE06 single point in VASP, after one in r²SCAN+rVV10 (48 atoms): 6,863 s on 32 vCPUs (AMD EPYC).", "a crystal's HSE06 single point in VASP, after one in r²SCAN+rVV10 (12 atoms): 754 s on 32 vCPUs (Intel Xeon).", "a molecule's r²SCAN+rVV10 relaxation in VASP, and its single points in the other functionals, 2 runs (2 to 3 atoms): 457 to 496 s each on 16 vCPUs (AMD EPYC)."]}